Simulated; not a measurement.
{"formula": "YZr4N6", "space_group": "Cmcm", "property": "orbital make-up of the electronic states", "method": {"name": "r²SCAN, with Löwdin's projections of the states", "program": "our DFT code", "known_error": "In our tests on 61 crystals, our DFT code and VASP agreed within 0.05 eV on a centre and 1 point on a share nine times in ten, but another choice of orbitals often changes a share by 10 to 60% of itself, and typically moves a centre by 0.1 eV, or by 0.3 for an early metal's d and 0.7 for a metal's p."}, "notes": ["Our DFT code projects the states on free atoms' orbitals, made orthogonal by Löwdin's method, and our own script averages over energy, so counts and shares are approximate.", "A shell's centre is the mean energy of the middle 80% of its filled states, over all its element's atoms, and its marks are the means around their 10% and 90% points. Its count includes its share of the bonds, so a formally empty shell has one too.", "What a shell has below the lowest energy that is counted, as in the 2s bands of N, O and F, is left out, so its count can be short.", "Energies are from the Fermi level, and states are counted down to −12 eV. A shell may have gaps between its marks, so its centre is a mean and needn't be a level. Weight in a distant band can pull a mark far out, and the centre too.", "Densities of states are of both spins, and are converged to about 5%, except beside narrow peaks and in dips. Those at the Fermi level are averaged over about 0.1 eV, so beside a steep edge they take in its tail.", "The rest of the states lies in shells that aren't named, such as most elements' outer s, or in no orbital, as between the atoms. Most metals' empty p shells aren't projected on, so their neighbours' counts and shares take in part of that weight.", "The d shell of Y is wide enough to take in part of the neighbours' states, so its weight in the filled states and at the Fermi level can be too high."], "structure": {"cell": {"a": 3.203, "b": 10.714, "c": 16.362}, "sites": [["Y", "4c", 0, 0.1492, 0.25], ["Zr", "8f", 0, 0.1066, 0.6382], ["Zr", "8f", 0, 0.3694, 0.5483], ["N", "4a", 0, 0, 0], ["N", "4c", 0, 0.8064, 0.25], ["N", "8f", 0, 0.2714, 0.082], ["N", "8f", 0, 0.4652, 0.6596]], "relaxed_in": "r²SCAN", "starting_structure": "a calculated one from the Alexandria database"}, "values": {"filled_shells": {"Y 4d": {"electrons_per_atom": 1.4, "centre_eV": -4.22, "lower_mark_eV": -5.6, "upper_mark_eV": -2.7}, "Zr 4d": {"electrons_per_atom": 2.1, "centre_eV": -4.7, "lower_mark_eV": -6.2, "upper_mark_eV": -2.1}, "N 2p": {"electrons_per_atom": 4.2, "centre_eV": -4.31, "lower_mark_eV": -6.0, "upper_mark_eV": -2.7}}, "states_at_the_fermi_level_per_eV_per_atom": 0.11, "mean_states_per_eV_per_atom_in_ranges_from_the_fermi_level": {"−1.5 to 0 eV": 0.056, "−0.3 to 0 eV": 0.09, "0 to 0.3 eV": 0.12, "0 to 1.5 eV": 0.28}, "shares_at_the_fermi_level_percent": {"Zr 4d": 74, "N 2p": 17, "Y 4d": 6, "the rest": 3}, "states_at_the_fermi_level_per_eV_per_atom_of_its_element": {"Y 4d": 0.077, "Zr 4d": 0.22, "N 2p": 0.034}}, "ground_state": {"method": "r²SCAN", "program": "our DFT code", "energy_above_hull_meV_per_atom": 0, "magnetic_order": "none"}, "notes_on_the_results": {"notes": ["Within 1.5 eV of the Fermi level the density of states, per eV and atom and averaged over about 0.1 eV, is highest (0.46) at the upper end of that range. Within 1.5 eV of the Fermi level it is lowest (0.034) at the lower end of that range."]}, "run_times": {"this_property": ["Our DFT code, r²SCAN single point with density of states (22 atoms, 432 k-points, 1,764-point k-mesh for the density of states): 86 s on 16 vCPUs (AMD EPYC)."]}}